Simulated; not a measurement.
{"formula": "Rb3Ag2CrBr9", "space_group": "P-3m1", "property": "magnetocrystalline anisotropy and orbital moments", "method": {"name": "r²SCAN with spin–orbit coupling, by second variation with a local stand-in for r²SCAN's exchange–correlation kernel in the spins' response", "program": "dft", "known_error": "On 20 ferromagnetic metals in our tests, given their measured structures and orders, it had the measured easy direction for 15 and the anisotropy constant within a factor of two for 10, but another order can reverse its sign."}, "notes": ["These values belong to the calculated collinear order, which may well not be the real one, and another order would have others.", "The finest k-mesh has 800 points, with 241 empty bands and a smearing of 0.1 eV.", "An element's sites are numbered as they come in the structure.", "The remaining notes are on the crystal's structure and ground state.", "r²SCAN+U+rVV10 can choose the wrong magnetic order, or give one to a crystal that really has none."], "caution": "The crystal's structure or ground state is in some doubt; see the notes after the results.", "values": {"anisotropy_constant_MJ_per_m3": null}, "structure": {"cell": {"a": 7.492, "c": 9.243}, "sites": [["Rb", "1a", 0, 0, 0], ["Rb", "2d", "1/3", "2/3", 0.3292], ["Ag", "2d", "1/3", "2/3", 0.8326], ["Cr", "1b", 0, 0, 0.5], ["Br", "3e", 0.5, 0, 0], ["Br", "6i", 0.1594, 0.8406, 0.6574]], "relaxed_in": "r²SCAN+U+rVV10 (U = 1 eV on Cr)", "starting_structure": "a calculated one from the Alexandria database"}, "ground_state": {"method": "r²SCAN+U+rVV10", "program": "dft", "energy_above_hull_meV_per_atom": 25, "magnetic_order": "ferromagnetic"}, "notes_on_the_results": {"notes": ["None of the figures below is given as a value, since it is an oxide or a halide that comes out as a metal, which is often false and then spoils the anisotropy.", "Spin–orbit coupling is added to the collinear state by second variation. In r²SCAN the spin moments within atomic spheres are Ag 0.13, Cr 2.96, Br1 0.11 μB. This calculation leaves out the U, so its moments and gap differ from the ground state's. The net spin moment gives μ₀M = 0.10 T.", "The spins come out lying in the plane at right angles to c. Along c they cost 0.324 meV per magnetic atom more, so K = −0.116 MJ/m³, to within about 0.039 from the k-points and their smearing.", "Orbital moments within atomic spheres, in second variation, with the spins along c and then along a, and positive where parallel to the atom's spin: Ag 0.012 and 0.014; Cr 0.008 and 0.008; Br1 0.015 and 0.007 μB.", "The remaining notes are on the crystal's structure and ground state.", "The Cr ions lie on a symmetry axis and, by a rough count from the net moment, may have their d level partly filled. Uniform strains that split it led to no clearly lower state, but no run started from a Jahn–Teller distortion that alternates from ion to ion. So r²SCAN+U+rVV10 could have missed a gap that needs such a distortion, or an order of the orbitals or charges.", "The ground state's Fermi level lies about 0.2 eV below a gap of about 0.6 eV, with 1 hole between them for every 15 atoms.", "The crystal comes out as a metal with its U, which suits insulators: a U favours moments, and an order of charges or orbitals that would open a gap can be missed."]}, "run_times": {"this_property": ["r²SCAN single point with force-theorem magnetic anisotropy, 2 runs (15 atoms, 100 k-points, spin-polarised): 65 s and 3.7 min (800-point k-mesh for the non-self-consistent bands) on 16 vCPUs (Intel Xeon).", "pymatgen, Ewald sums of magnetic dipoles: 1 s on 4 vCPUs (Intel Xeon).", "Together these used 76 vCPU-minutes."]}}